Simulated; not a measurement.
{"formula": "Sr2Cu3Ga5", "space_group": "Ibam", "property": "electric field gradients and quadrupole couplings", "method": {"name": "r²SCAN", "program": "dft", "known_error": "In our tests on 74 crystals, 83 quadrupole couplings of various elements lay typically 10% from the measured ones, and within 25% four times in five, though small ones can be far off."}, "notes": ["The gradients are for atoms at rest. Vzz is the tensor's principal value of largest size. A coupling is the size of eQVzz/h, for the isotope's tabulated quadrupole moment Q (Stone, IAEA, INDC(NDS)-0833, 2021). A site's number counts its element's sites in the structure's order."], "caution": "Some of these results are doubtful; see the notes after them.", "values": {"sites": {"Sr": {"Vzz_1e21_V_per_m2": 2.21, "asymmetry": 0.12, "isotope": "87Sr", "quadrupole_coupling_size_MHz": 16.3, "highest_NQR_line_MHz": 2.72}, "Cu1": {"Vzz_1e21_V_per_m2": -0.95, "asymmetry": 0.24, "Vzz_axis": "along c", "isotope": "63Cu", "quadrupole_coupling_size_MHz": 5.08, "highest_NQR_line_MHz": 2.56}, "Cu2": {"Vzz_1e21_V_per_m2": -1.17, "asymmetry": 0.03, "Vzz_axis": "at 75° to its shortest bond (to Ga)", "isotope": "63Cu", "quadrupole_coupling_size_MHz": 6.24, "highest_NQR_line_MHz": 3.12}, "Ga1": {"Vzz_1e21_V_per_m2": -2.87, "asymmetry": 0.16, "isotope": "69Ga", "quadrupole_coupling_size_MHz": 11.9, "highest_NQR_line_MHz": 5.95}, "Ga2": {"Vzz_1e21_V_per_m2": -4.67, "asymmetry": 0.28, "isotope": "69Ga", "quadrupole_coupling_size_MHz": 19.3, "highest_NQR_line_MHz": 9.79}, "Ga3": {"Vzz_1e21_V_per_m2": -1.01, "asymmetry": 0.53, "isotope": "69Ga", "quadrupole_coupling_size_MHz": 4.16, "highest_NQR_line_MHz": 2.18}}}, "structure": {"cell": {"a": 10.485, "b": 12.061, "c": 6.042}, "sites": [["Sr", "8j", 0.2491, 0.3721, 0], ["Cu", "4a", 0, 0, 0.25], ["Cu", "8j", 0.1256, 0.624, 0], ["Ga", "4b", 0.5, 0, 0.25], ["Ga", "8g", 0, 0.2512, 0.25], ["Ga", "8j", 0.134, 0.1171, 0]], "relaxed_in": "r²SCAN", "starting_structure": "a calculated one from the Alexandria database"}, "ground_state": {"method": "r²SCAN", "program": "dft", "energy_above_hull_meV_per_atom": 37, "magnetic_order": "none"}, "notes_on_the_results": {"notes": ["At Cu1, a coarser mesh of k-points changes the gradient by 9%.", "At Cu2, a coarser mesh of k-points changes the gradient by 8%.", "By Löwdin's projections, Cu1's d orbitals hold 9.71 electrons, and dxy + dx²−y² − (dxz + dyz)/2 − dz² is 0.00, with z along the axis of Vzz; Cu2's d orbitals hold 9.70 electrons, and dxy + dx²−y² − (dxz + dyz)/2 − dz² is −0.01, with z along the axis of Vzz. These counts move charge from anions to cations, so they compare only between sites with like neighbours, and to about 0.03 electron. A positive imbalance makes Vzz more positive, but uneven p orbitals, which aren't counted, often outweigh it.", "At Sr, Ga1, Ga2 and Ga3, a coarser mesh of k-points may change the gradient by up to a quarter, or by 0.04 × 10²¹ V/m² where it is small."]}, "run_times": {"this_property": ["r²SCAN single point with electric field gradients, 2 runs (20 atoms): 14 s (256 k-points) and 64 s (540 k-points) on 16 vCPUs.", "r²SCAN single point (20 atoms, 256 k-points): 25 s on 16 vCPUs (AMD EPYC).", "Together these used 27 vCPU-minutes."]}}